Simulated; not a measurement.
{"material": "amorphous SiO₂/largely crystalline HfO₂ with an oxide layer of 50% Ba and 50% V", "family": "dipole layers between amorphous silica and largely crystalline hafnia", "design": {"dopant": "Ba", "codopant": "V", "share": 50}, "added_cations_1e14_per_cm2": {"Ba": 3.63, "V": 3.63}, "method": "Learned potentials made this structure. NEP89 quenched the two films, and PET-MAD relaxed them, and then, with every mass set to 25 u, melted the middle of the stack at 5000 K, held it at 3200 K for 4.5 ps, cooled it to 1400 K in 9 ps and then to 100 K, and relaxed it. r²SCAN at 500 eV (PAW, Γ point, dipole correction) then relaxed it for up to 12 steps, towards 0.12 eV/Å. Atoms tagged 0 stayed where the potentials put them, and those tagged 2 moved as one body. The undoped stacks' and crystalline oxides' values were calculated beforehand in the DFT code, with the same PAW files. A threshold shift is the vacuum step of a blank, which is the same stack with a layer of HfO₂, less this stack's.", "check_against_measurements": "This method missed its check: for six elements, differences between mean shifts were 0.32 V off, where 0.25 was allowed and predicting no change gives 0.44. That supports a large change's direction, and not its size. The other quantities are unchecked. No measured shift was compared for Ba. No measured shift was compared for V.", "limits": "There is no silicon channel, gate metal or fixed charge, and the layer was put at the interface by hand. The potentials have no explicit long-range electrostatics. PET-MAD's energies favour large dipoles more than r²SCAN's do, so it probably exaggerates differences between layers. The slab's free faces can set its gap. The melt's height is fixed by an assumed volume for each oxide, which the added thickness mostly repeats.", "note": "This is one small glass. Its step scatters from glass to glass by 0.6 to 1.2 V, depending on the layer, so only the mean of many is a prediction. A state's shares are as the DFT code divides it among the atoms, and another division would give other shares.", "zero_of_the_shifts": "The blank only adds HfO₂ to HfO₂, which should shift nothing, yet its vacuum step lies 0.26 ± 0.05 V from that of the stack with no layer, for an unknown cause. So the zero of these shifts is unsure by about that much, and those from the blank were mostly more negative than the measured ones.", "threshold_shift_of_all_cells_V": {"mean": -0.621, "standard_error": 0.083, "cells": 127, "mean_from_the_stack_with_no_layer": -0.362}, "r2SCAN": {"vacuum_step_hafnia_less_silica_eV": -1.927, "slab_gap_eV": 1.034, "highest_filled_state_shares": {"Si": 0.05, "O": 0.94, "Hf": 0.0, "Ba": 0.01, "V": 0.0}, "lowest_empty_state_shares": {"Si": 0.01, "O": 0.26, "Hf": 0.02, "Ba": 0.0, "V": 0.71}, "threshold_shift_V": -0.378, "largest_force_left_eV_per_angstrom": 0.538, "dopants": {"Ba": {"effective_coordination_number": 5.5, "oxygen_bond_angstrom": 2.705, "share_of_its_oxygens_on_Si": 0.5, "share_of_its_oxygens_on_Hf": 0.45}, "V": {"effective_coordination_number": 4.27, "oxygen_bond_angstrom": 1.745, "share_of_its_oxygens_on_Si": 0.29, "share_of_its_oxygens_on_Hf": 0.53}}, "Si_O_Si_bridges": 40, "oxygens_on_one_Si": 16, "O_O_bonds": 0}, "structure_from_the_learned_potentials": {"cell_angstrom": [10.5, 10.5, 30.0], "elements": "Si O Si Si Si O O Si O O Si O O O O O Si O Si O O O O Si O Si Si O O O O Si O O O Si Si Si O O O Si Si Si Si O Si O O O O O O Si O O Si O O O O O O O O O Si O O Si O O Hf Hf O O O O Hf O Hf O O O O O O O Hf O O O O Hf Hf O O O Hf Hf O O Hf Hf O O O Hf O O O O O O O Hf Hf O Hf O O O O O O O O Hf O Hf O Hf Hf O O Hf O Hf O Hf O Hf Hf O O O O Ba Ba O O O O V O O O O V Ba V O O V O Ba", "tags": "0001010000011000011101010110001101000011101101101010110000110100111010112122212111221112112122221221222122112211222122111122111212112112212211111111111111111111111111", "positions_angstrom": [[4.517, 4.554, 6.234], [3.075, 4.313, 6.927], [4.161, 9.939, 6.251], [1.991, 1.114, 18.207], [8.043, 7.101, 6.317], [3.933, 4.564, 14.073], [4.951, 3.144, 5.577], [3.866, 0.668, 8.732], [1.1, 3.578, 8.594], [8.564, 9.489, 8.682], [5.426, 1.963, 6.594], [9.107, 8.502, 10.896], [9.394, 0.619, 10.844], [9.339, 2.092, 8.322], [1.422, 2.11, 6.487], [8.844, 5.83, 5.72], [1.598, 0.598, 7.067], [1.657, 8.544, 16.021], [4.033, 1.046, 14.061], [6.999, 10.154, 10.812], [9.036, 8.365, 6.379], [3.28, 1.513, 12.722], [6.899, 2.22, 7.16], [0.157, 3.174, 14.048], [2.257, 0.732, 8.546], [6.107, 5.538, 11.151], [8.459, 9.856, 10.279], [7.51, 6.721, 7.814], [4.508, 1.939, 7.948], [8.569, 0.456, 6.425], [0.589, 4.298, 12.98], [3.767, 6.028, 13.276], [5.689, 4.797, 7.341], [2.784, 9.571, 11.757], [2.621, 10.382, 6.032], [6.006, 6.187, 8.113], [9.541, 4.578, 6.436], [8.461, 1.982, 6.941], [7.332, 6.574, 11.598], [5.726, 6.093, 9.666], [4.746, 5.982, 11.967], [9.264, 9.726, 7.215], [2.8, 0.599, 11.439], [0.659, 5.895, 12.979], [1.624, 3.633, 7.041], [10.401, 5.247, 20.418], [8.748, 7.302, 11.864], [5.227, 0.574, 5.779], [9.365, 8.18, 16.14], [0.638, 4.596, 6.176], [1.435, 1.382, 10.996], [5.017, 7.252, 7.392], [10.076, 6.388, 11.882], [2.711, 9.736, 16.121], [9.304, 4.631, 8.069], [4.519, 5.859, 5.243], [5.155, 7.275, 5.766], [0.322, 10.137, 7.26], [9.407, 3.544, 15.008], [5.005, 10.183, 19.789], [6.736, 7.377, 5.382], [0.042, 6.435, 14.395], [4.384, 8.617, 5.344], [4.37, 9.854, 7.891], [2.218, 6.276, 12.773], [9.938, 3.157, 10.558], [10.432, 1.77, 11.339], [8.979, 3.137, 5.919], [6.512, 4.048, 11.3], [10.008, 3.449, 8.954], [4.051, 0.816, 10.324], [10.205, 1.983, 12.972], [3.658, 2.871, 23.237], [1.785, 6.255, 20.598], [8.902, 1.46, 22.752], [3.66, 1.499, 24.711], [1.911, 3.989, 22.935], [5.363, 7.736, 18.986], [0.16, 2.874, 23.232], [7.168, 2.686, 21.103], [5.49, 1.435, 20.661], [3.925, 2.23, 15.177], [5.407, 1.46, 22.751], [3.656, 6.759, 24.682], [5.366, 5.072, 18.982], [7.32, 9.926, 17.655], [5.697, 2.53, 19.013], [1.914, 9.246, 22.923], [5.331, 6.408, 20.626], [0.796, 2.176, 18.548], [7.159, 4.319, 24.755], [1.837, 7.587, 19.031], [3.655, 4.317, 24.757], [0.162, 8.129, 23.203], [5.407, 5.467, 24.321], [8.907, 3.986, 22.94], [3.846, 9.214, 17.196], [3.665, 9.555, 24.741], [8.912, 0.204, 24.329], [0.214, 9.086, 19.506], [5.407, 3.987, 22.945], [0.161, 4.319, 24.75], [7.162, 8.126, 23.207], [3.832, 3.71, 19.229], [0.158, 6.759, 24.675], [5.404, 6.714, 22.729], [3.816, 3.988, 16.979], [8.755, 6.538, 20.438], [5.416, 9.244, 22.926], [1.911, 6.719, 22.725], [9.065, 3.074, 19.319], [7.668, 6.009, 15.447], [7.156, 1.501, 24.712], [0.163, 9.556, 24.741], [0.161, 1.5, 24.702], [8.936, 1.471, 20.718], [3.663, 8.126, 23.205], [7.156, 6.759, 24.684], [7.139, 4.02, 19.266], [3.604, 5.34, 20.724], [7.364, 3.541, 17.231], [7.373, 0.26, 20.441], [8.903, 6.715, 22.726], [7.166, 9.556, 24.746], [7.119, 5.357, 20.88], [3.636, 7.884, 21.013], [0.168, 7.716, 21.048], [1.91, 5.467, 24.314], [1.946, 0.558, 16.698], [7.156, 2.873, 23.238], [10.198, 0.008, 20.67], [6.887, 9.098, 19.455], [8.908, 5.467, 24.316], [3.354, 1.867, 18.476], [7.054, 7.87, 21.062], [5.414, 0.205, 24.33], [1.915, 1.462, 22.75], [8.758, 4.693, 16.527], [8.911, 9.244, 22.924], [1.914, 0.205, 24.327], [8.456, 7.99, 13.341], [3.571, 8.886, 19.204], [0.918, 6.722, 16.109], [3.937, 2.679, 21.018], [0.281, 2.699, 21.08], [6.831, 8.496, 15.383], [8.226, 5.635, 18.609], [5.997, 1.452, 16.554], [5.05, 6.569, 16.467], [1.851, 4.412, 19.303], [4.328, 7.202, 14.183], [1.47, 3.082, 15.06], [8.828, 8.244, 19.236], [3.054, 3.848, 15.449], [10.084, 10.218, 17.859], [2.419, 5.591, 15.762], [3.381, 10.192, 14.729], [10.457, 5.405, 17.225], [8.844, 9.844, 16.78], [7.132, 1.912, 12.157], [0.306, 3.533, 19.621], [5.586, 0.737, 13.84], [1.993, 10.258, 19.184], [8.125, 7.621, 14.992], [8.701, 0.468, 15.647], [5.128, 8.853, 12.184]]}, "structure_after_r2SCAN": {"cell_angstrom": [10.5, 10.5, 30.0], "elements": "Si O Si Si Si O O Si O O Si O O O O O Si O Si O O O O Si O Si Si O O O O Si O O O Si Si Si O O O Si Si Si Si O Si O O O O O O Si O O Si O O O O O O O O O Si O O Si O O Hf Hf O O O O Hf O Hf O O O O O O O Hf O O O O Hf Hf O O O Hf Hf O O Hf Hf O O O Hf O O O O O O O Hf Hf O Hf O O O O O O O O Hf O Hf O Hf Hf O O Hf O Hf O Hf O Hf Hf O O O O Ba Ba O O O O V O O O O V Ba V O O V O Ba", "tags": "0001010000011000011101010110001101000011101101101010110000110100111010112122212111221112112122221221222122112211222122111122111212112112212211111111111111111111111111", "positions_angstrom": [[4.517, 4.554, 6.234], [3.075, 4.313, 6.927], [4.161, 9.939, 6.251], [2.345, 0.798, 18.194], [8.043, 7.101, 6.317], [4.234, 4.149, 13.979], [4.951, 3.144, 5.577], [3.866, 0.668, 8.732], [1.1, 3.578, 8.594], [8.564, 9.489, 8.682], [5.426, 1.963, 6.594], [9.466, 8.332, 10.788], [9.383, 0.505, 10.88], [9.339, 2.092, 8.322], [1.422, 2.11, 6.487], [8.844, 5.83, 5.72], [1.598, 0.598, 7.067], [2.021, 8.282, 16.133], [4.213, 0.778, 14.02], [7.147, 9.712, 10.891], [9.036, 8.365, 6.379], [3.331, 1.281, 12.764], [6.899, 2.22, 7.16], [0.413, 3.104, 13.956], [2.257, 0.732, 8.546], [6.527, 5.268, 10.792], [8.613, 9.635, 10.312], [7.51, 6.721, 7.814], [4.508, 1.939, 7.948], [8.569, 0.456, 6.425], [0.98, 4.146, 12.861], [4.227, 5.55, 13.085], [5.689, 4.797, 7.341], [2.849, 9.399, 11.665], [2.621, 10.382, 6.032], [6.006, 6.187, 8.113], [9.541, 4.578, 6.436], [8.461, 1.982, 6.941], [7.942, 6.082, 10.942], [5.708, 6.185, 9.684], [5.547, 5.486, 12.114], [9.264, 9.726, 7.215], [2.813, 0.44, 11.446], [1.242, 5.682, 12.493], [1.624, 3.633, 7.041], [10.762, 4.88, 20.393], [9.228, 6.891, 11.444], [5.227, 0.574, 5.779], [9.592, 8.138, 15.564], [0.638, 4.596, 6.176], [1.448, 1.218, 11.021], [5.017, 7.252, 7.392], [10.635, 6.086, 11.356], [3.071, 9.484, 16.124], [9.304, 4.631, 8.069], [4.519, 5.859, 5.243], [5.155, 7.275, 5.766], [0.322, 10.137, 7.26], [9.75, 3.669, 14.926], [5.374, 9.819, 19.824], [6.736, 7.377, 5.382], [0.842, 6.582, 13.764], [4.384, 8.617, 5.344], [4.37, 9.854, 7.891], [2.847, 5.757, 12.211], [9.987, 3.06, 10.55], [10.441, 1.669, 11.338], [8.979, 3.137, 5.919], [6.794, 3.79, 10.412], [10.008, 3.449, 8.954], [4.078, 0.766, 10.331], [10.323, 1.921, 12.972], [4.037, 2.491, 23.195], [2.149, 5.905, 20.562], [9.28, 1.08, 22.71], [4.039, 1.119, 24.67], [2.29, 3.609, 22.893], [5.707, 7.398, 18.909], [0.538, 2.494, 23.19], [7.543, 2.318, 21.07], [5.867, 1.103, 20.601], [4.131, 1.888, 15.21], [5.785, 1.08, 22.709], [4.035, 6.378, 24.64], [5.742, 4.742, 18.937], [7.626, 9.386, 17.427], [6.061, 2.194, 18.945], [2.292, 8.866, 22.881], [5.7, 6.077, 20.57], [1.13, 1.832, 18.523], [7.537, 3.939, 24.714], [2.244, 7.264, 19.057], [4.034, 3.936, 24.715], [0.54, 7.749, 23.161], [5.785, 5.087, 24.279], [9.286, 3.606, 22.898], [4.236, 8.976, 17.169], [4.043, 9.175, 24.699], [9.29, -0.176, 24.287], [0.574, 8.696, 19.397], [5.785, 3.607, 22.903], [0.539, 3.939, 24.708], [7.54, 7.745, 23.166], [4.194, 3.386, 19.17], [0.536, 6.379, 24.633], [5.783, 6.334, 22.687], [4.101, 3.718, 16.937], [9.126, 6.196, 20.418], [5.794, 8.863, 22.884], [2.289, 6.338, 22.683], [9.437, 2.736, 19.301], [7.796, 5.938, 15.51], [7.534, 1.121, 24.671], [0.541, 9.176, 24.699], [0.539, 1.12, 24.66], [9.314, 1.107, 20.668], [4.041, 7.746, 23.163], [7.534, 6.379, 24.642], [7.504, 3.675, 19.2], [3.969, 5.0, 20.665], [7.713, 3.301, 17.171], [7.769, -0.025, 20.155], [9.281, 6.335, 22.684], [7.544, 9.176, 24.705], [7.488, 5.018, 20.83], [4.044, 7.539, 20.992], [0.524, 7.355, 21.0], [2.289, 5.087, 24.272], [2.29, 0.3, 16.668], [7.534, 2.493, 23.196], [10.534, -0.384, 20.562], [7.263, 8.738, 19.337], [9.287, 5.087, 24.274], [3.706, 1.543, 18.48], [7.407, 7.548, 20.998], [5.792, -0.175, 24.288], [2.293, 1.082, 22.708], [8.981, 4.66, 16.507], [9.29, 8.864, 22.882], [2.293, -0.175, 24.285], [8.764, 7.17, 13.022], [3.946, 8.566, 19.186], [1.269, 6.578, 15.638], [4.326, 2.343, 20.973], [0.667, 2.308, 21.061], [6.962, 8.358, 14.731], [8.654, 5.283, 18.588], [6.374, 1.202, 16.416], [5.224, 6.337, 16.359], [2.191, 4.079, 19.257], [4.478, 6.797, 14.021], [1.709, 2.836, 14.968], [9.175, 7.867, 19.194], [3.306, 3.547, 15.408], [10.401, 9.763, 17.74], [2.69, 5.25, 15.632], [3.662, 9.861, 14.669], [10.629, 5.663, 16.895], [9.166, 9.585, 16.604], [6.668, 1.658, 11.525], [0.667, 3.175, 19.62], [5.745, 0.551, 13.655], [2.34, 9.916, 19.123], [8.256, 7.407, 14.65], [8.977, 0.441, 15.764], [5.154, 8.526, 12.094]]}, "run_times": ["melt and quench of 2 cells with the learned potential PET-MAD, 64 runs (166 atoms): 2,913 to 5,235 s each on 4 vCPUs (AMD EPYC, Intel Xeon).", "r²SCAN relaxation, 128 runs (166 atoms): 122 to 1,188 s each on 16 vCPUs (AMD EPYC, Intel Xeon).", "HSE06 single point, 4 runs (166 atoms): 581 to 1,053 s each on 16 vCPUs (AMD EPYC)."]}